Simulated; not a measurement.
{"formula": "ZnInGaO4", "space_group": "R3m", "property": "point defect", "of": {"defect": "Si on In's site"}, "method": {"name": "DD-RSH-CAM supercell at one k-point, with the atoms relaxed from where r²SCAN left them after a search in PBEsol, and corrected for its size, with r²SCAN's changes of energy in a larger supercell of 175 atoms", "program": "VASP 6.6.1, with our DFT code for the band gap and the permittivities, and pydefect 0.10.1 for the correction", "known_error": "Seventeen donors' levels were 0.19 eV from measured ones on average, but the six deeper than 0.1 eV were 0.4 off and the worst 1.7; those tests had no larger supercell and no relaxation in the hybrid. This method failed a later check on impurities of many sorts, though it would have passed without the cases in Ge. It missed 6 of 24 measured levels, and we allowed at most a fifth. With each missed one put at a band edge, it was off by 19% of the gap on average, and a guess of mid-gap by 28%. That leaves out 82 more, which it hadn't settled or hadn't been run for. Of the 17 in hosts other than Ge it missed 3, and was off by 14%, against that guess's 25%."}, "notes": ["Charges from +1 to −1 were calculated, in a supercell of 63 atoms whose images lie 9.9 Å apart. There, at one mean-value k-point, away from Γ, VASP relaxed twelve defect structures with PBEsol, and then, with r²SCAN, the best at each charge that the defect held. A relaxation stops, often at its first step in the second functional, once it is predicted to gain under 4 meV more in the first or 8 meV in the second, and that gain is counted. One that runs out of steps may have up to 50 meV left. The size correction (after Kumagai and Oba) uses a static permittivity of 9.4 to 13.0 by axis.", "Only the nearest neighbours are listed, so longer bonds may be left out.", "The remaining notes are on the crystal's structure and ground state.", "The gap of an oxide of Zn, Cd, In or tetravalent Sn in r²SCAN is often half the real one."], "caution": "Some of these results are doubtful; see the notes after them.", "values": {"host_band_gap_eV": 4.47, "stable_charges": [1, 0], "further_charges_may_be_stable": true, "transition_levels": [{"charges": "+1/0", "above_valence_band_eV": 4.44, "below_conduction_band_eV": 0.03, "kind": "shallow donor"}]}, "structure": {"cell": {"a": 3.311, "c": 25.764}, "sites": [["Zn", "3a", 0, 0, 0], ["In", "3a", 0, 0, 0.2157], ["Ga", "3a", 0, 0, 0.4316], ["O", "3a", 0, 0, 0.0977], ["O", "3a", 0, 0, 0.3553], ["O", "3a", 0, 0, 0.5074], ["O", "3a", 0, 0, 0.9235]], "relaxed_in": "r²SCAN", "starting_structure": "a calculated one from the Materials Project"}, "ground_state": {"method": "r²SCAN", "program": "our DFT code", "energy_above_hull_meV_per_atom": 22, "magnetic_order": "none"}, "notes_on_the_results": {"notes": ["VASP then relaxed the perfect cell and two of the defect's structures in DD-RSH-CAM, on the same lattice. The perfect cell's atoms moved by up to 0.02 Å, which gained 0.05 eV, and the defect's structures were given the same moves beforehand. The valence-band top is the perfect cell's highest level, moved by r²SCAN's step from its k-point to the true top. The gap of 4.47 eV is DD-RSH-CAM's by our DFT code on r²SCAN's structure, plus the 0.05 eV by which relaxing widened it at the cell's k-point. DD-RSH-CAM's share of exact exchange falls from 100% at short range to 24% at long range, which is the inverse of the crystal's electronic permittivity, and is half way between at 0.3 Å.", "With r²SCAN, VASP also relaxed the states that are stable or nearly so in a larger supercell, of 175 atoms whose images lie 12.8 Å apart, and corrected them likewise. That changed their energies by −0.12 eV at +1. DD-RSH-CAM wasn't run in that cell, and its energies at those charges are given the same changes.", "As the Fermi level rises through the gap, the defect's charge goes from +1 to 0. (+1/0) is shallow: no deeper state of its electron was found, and a hydrogen-like model with a calculated band mass of 0.23 free-electron masses binds it by roughly 0.029 eV. No negative state was found to be stable in the gap.", "Counting from the valence-band top, the study from r²SCAN's energies, in HSE06's gap of 3.0 eV, has (+1/0) shallow, about 0.029 eV from the conduction-band bottom by a hydrogen-like model.", "At a charge of +1, it has 6 O at 1.85 to 1.89 Å, where In had 6 O at 2.18 Å.", "In DD-RSH-CAM some of the charge is in a band at a charge of 0, so that state is left out.", "The defect's own relaxation in DD-RSH-CAM gained 0.01 eV at +1.", "At a charge of −1 the extra electrons spread widely from each of the search's usual starting structures that settled in PBEsol, whose conduction band lies too low. So four distorted starting structures were relaxed again at a k-point where that band lies 1.12 eV higher. None gave a settled structure with those electrons localised in the gap. A DX centre isn't ruled out.", "These further numbers aren't settled. A state at a charge of 0 isn't counted, since some of the charge is in a band. If it is counted, then by DD-RSH-CAM's own states, at +1 and 0, (+1/0) lies 0.27 eV inside the conduction band. The energy of so spread an electron depends on the cell. At its one k-point, the perfect crystal's lowest empty level lies 0.99 eV above the conduction-band bottom, and the electron gains up to 0.48 eV by exchange with itself.", "A shallow level's depth isn't the hybrid's own, since the model takes its mass and permittivity from the study in r²SCAN. In our tests on nine oxides of Zn, Cd or main-group metals, DD-RSH-CAM's gap was always wider than the measured one, by 0.7 eV on average. So this gap may be too wide, and levels may lie nearer one edge or both than is given.", "The functionals r²SCAN, HSE06 and DD-RSH-CAM agree that this defect can turn positive (a donor level), and that it is stable at a charge of +1 and 0. A level counts here however deep it is, and needn't dope the crystal. Further charges may be stable in each. The one level that can be compared is (+1/0): r²SCAN, HSE06 and DD-RSH-CAM make it shallow by the same hydrogen-like model, and differ by under 1% of the gap. These results aren't independent: each hybrid starts from r²SCAN's structures and spins and tries no other charge, and r²SCAN takes HSE06's band edges.", "Across a series of dopants on In's site in this crystal, r²SCAN, HSE06 and DD-RSH-CAM only partly agree on the trend of the levels that all three give as values. Among 10 dopants, 23 pairs of those levels have the same charges and lie at least 5% of the gap apart in some functional, and all three put 18 of these pairs in the same order. That leaves out any level that one of them doesn't settle, on which they may agree less. On whether a dopant can turn positive, negative, both or neither anywhere in the gap, they agree for 10 of the 11 whose stable charges all three give."]}, "run_times": {"this_property": ["Our DFT code, r²SCAN DFPT permittivity and Born charges with their ground state (7 atoms, 256 k-points, further k-points of its own for the field's response): 12 s on 16 vCPUs (AMD EPYC).", "Our DFT code, RPA@r²SCAN dielectric matrix at one q-point with its ground state (7 atoms, 16 k-points, 732 empty bands, 150 eV screening cutoff): 9 s on 4 vCPUs (AMD EPYC).", "Our DFT code, DD-RSH-CAM single point (7 atoms, 121 k-points): 15 s on 16 vCPUs (AMD EPYC).", "Our DFT code, DD-RSH-CAM's screened stand-in single point with band energies (7 atoms, 121 k-points, bands at 3 k-points): 36 s on 16 vCPUs (AMD EPYC).", "Our DFT code, r²SCAN single point (7 atoms, 121 k-points): 4 s on 4 vCPUs (AMD EPYC).", "Our DFT code, HSE06 single point with band energies (7 atoms, 121 k-points, bands at 3 k-points): 31 s on 16 vCPUs (AMD EPYC).", "Our DFT code, r²SCAN single point with band energies (7 atoms, 432 k-points, bands at 4 k-points): 5 s on 4 vCPUs (AMD EPYC).", "Our DFT code, r²SCAN DFPT Γ-point phonons, permittivity and Born charges with their ground state (7 atoms, 256 k-points, further k-points of its own for the field's response): 15 s on 16 vCPUs (AMD EPYC).", "pydefect, finite-size charge corrections, 13 runs: 2 to 3 s each on 4 vCPUs, summing to 28 s.", "Its runs, timed or not, include those on the perfect crystal, and the semilocal search for the defect's structures."]}}